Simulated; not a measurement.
{"formula": "Nb2O3", "space_group": "R-3", "property": "spin–orbit splittings at the band edges", "method": {"name": "r²SCAN with spin–orbit coupling", "program": "dft", "known_error": "In our tests on 11 semiconductors with no atom heavier than tellurium, r²SCAN's split-off energies were typically 5% under the measured ones (in Carrier and Wei, arXiv:cond-mat/0403409), while its gaps are usually too narrow, and its spin splittings have had only one test against measurement (Sakano et al., arXiv:1205.3005)."}, "notes": ["The bands, and so the gap, were made self-consistent with spin–orbit coupling, with no atom moved.", "The crystal has an inversion, which with time reversal keeps every level twofold, so no band's spins are split.", "Coordinates of k are in the reciprocal axes of the conventional cell."], "caution": "The crystal's structure or ground state is in some doubt; see the notes after the results.", "structure": {"cell": {"a": 8.071, "c": 14.522}, "sites": [["Nb", "6c", 0, 0, 0.2218], ["Nb", "18f", 0.0204, 0.2087, 0.4226], ["O", "18f", 0.0228, 0.202, 0.6757], ["O", "18f", 0.0813, 0.2402, 0.1636]], "relaxed_in": "r²SCAN", "starting_structure": "a guess, made by putting other elements into another crystal's structure, and relaxing or resizing it with learned potentials"}, "values": {"r²SCAN_gap_without_the_coupling_eV": 0.25, "r²SCAN_gap_with_the_coupling_eV": 0.25, "valence_top_at": "Γ", "conduction_bottom_at": "near k = (0.04, 0.2, 0.63)", "valence_spin_splitting_meV": 0, "valence_spin_splitting_coefficient_α_eV_Å": 0, "conduction_spin_splitting_meV": 0, "conduction_spin_splitting_coefficient_α_eV_Å": 0}, "ground_state": {"method": "r²SCAN", "program": "dft", "energy_above_hull_meV_per_atom": 0, "magnetic_order": "none"}, "notes_on_the_results": {"notes": ["Without the coupling, neither edge is a threefold level that lies clear of the other bands, so no split-off energy is given.", "The remaining notes are on the crystal's structure and ground state.", "In r²SCAN, a gap as narrow as this crystal's is often half the real one, or less."]}, "run_times": {"this_property": ["r²SCAN+SOC single point with band energies (20 atoms, 4×4×4 k-mesh, with a search for the band edges): 5.2 min on 16 vCPUs (AMD EPYC)."]}}